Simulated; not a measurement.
{"title": "Co-reactant's ligand exchange, on α-cristobalite SiO₂(101) with 4.9 single silanols per nm²: first Mo(NtBu)₂(NMe₂)₂ binds at O–H and loses NMe₂ as HNMe₂; and in this step NH₃ replaces the grafted group's NMe₂ with NH₂, releasing HNMe₂", "sort": "co-reactant's ligand exchange", "process": "Steps of this sort occur in a co-reactant's half-cycle of atomic layer deposition. These molecules and this surface are one of many combinations that were calculated for comparison, and need not be a working process.", "equation": "O–Mo(NtBu)₂(NMe₂)* + NH₃ → O–Mo(NtBu)₂(NH₂)* + HNMe₂", "notation": "A star marks what is bound to the surface. The atoms before a grafted atom count the surface's hydrogens that its ligands have taken, and it may be bonded to more. NtBu is tert-butylimido and NMe₂ is dimethylamido.", "surface": "α-cristobalite SiO₂(101) with 4.9 single silanols per nm², carrying the product of O–H* + Mo(NtBu)₂(NMe₂)₂ → O–Mo(NtBu)₂(NMe₂)* + HNMe₂. Its Mo atom is bonded to one O of the face's own", "molecules": ["Mo(NtBu)₂(NMe₂)₂, bis(tert-butylimido)bis(dimethylamido)molybdenum", "NH₃, ammonia", "HNMe₂, dimethylamine"], "series": [{"series": "on α-cristobalite SiO₂(101) with 4.9 single silanols per nm²: first M(NtBu)₂(NMe₂)₂ binds at O–H and loses NMe₂ as HNMe₂; and in this step NH₃ replaces the grafted group's NMe₂ with NH₂, releasing HNMe₂", "what_changes": "the central atom M", "here": "Mo"}, {"series": "on α-cristobalite SiO₂(101) with 4.9 single silanols per nm²: first Mo(NtBu)₂(NMe₂)₂ binds at O–H and loses NMe₂ as HNMe₂; and in this step HY replaces the grafted group's NMe₂ with Y, releasing HNMe₂", "what_changes": "the molecule HY", "here": "NH₃"}], "method": {"slab": "The slab was cut from the bulk crystal, with two sheets of tetrahedra. Its lowest layers are held at the bulk's places, and their cut bonds are capped with H. Its top was annealed with the learned potential PET-MAD-S 1.6, and r²SCAN+rVV10 then chose among several forms. The cell has r²SCAN+rVV10's own lattice constants. For this record DFT relaxed all but the 40 held atoms of the slab's 149 (MoSi₃₂C₁₀H₃₉N₃O₆₄), in a periodic cell of 12.86 by 12.86 Å at 99° (1.63 nm²) that is 27.5 Å high.", "dft": "Plane-wave PAW DFT in our DFT code, with a cutoff of 540 eV (around which the plane waves fade out), the Γ point alone, Gaussian smearing of 0.01 eV and a dipole correction. Each gas is one molecule in a box, at the same cutoff. Structures were converged on r²SCAN+rVV10's own forces, to 0.03 eV/Å unless a doubt says otherwise, by our optimiser, in which a learned potential only chooses the next point. Each energy is then a single point with a search for lower electronic states, magnetic ones included. The values in HSE06-D3(BJ), rev-vdW-DF2, RPBE and ωB97M-V are such single points on r²SCAN+rVV10's structures, and not those methods' own minima or saddles. RPBE has no dispersion term, so can put a state that dispersion binds, as it does a large adsorbed molecule, far too high.", "search": "Paths were searched with the potential PET-MAD (PET-MAD-S 1.6, learned from r²SCAN without spin), with D3(BJ) added. From 3 choices of reacting atoms it relaxed 211 poses with the bonds half made, tried to climb from 32 of them to saddles, and drove the bonds from 20 other starts, and found 39 paths, repeats included. The choices were of these sorts: at the grafted Mo, with the molecule's hydrogen going straight to the NMe₂; at the grafted Mo, with the molecule's proton passed on by an OH bonded to one Si. A second learned potential made 159 further searches for saddles and relaxed 200 poses of the adsorbed gas. 4 of the lowest paths were then tried in DFT. The record gives one that runs downhill from the gas if there is one, and otherwise the lowest, preferring those without side reactions. Each saddle has a negative curvature in DFT, and was followed down on both sides. A lower path, or another reaction altogether, may exist. Any barrier between the gas and the path's start wasn't searched for in DFT.", "zero_point_terms": "They are harmonic, from the vibrations of 17 atoms at and around the reacting bonds, with all the others held. Each is for r²SCAN+rVV10's own states, and needn't suit a method whose value is between others.", "warnings": "The optimiser's points go through the program's interface for dynamics, which can warn of a trajectory's energy whenever the search jumps to an unrelated structure. A real change of electronic state at a given structure shows against its single point, and is then listed as a doubt."}, "known_errors": ["This sort of step missed our check against measurements. Against 4 measured apparent activation energies, of silanes with silica's OH and of water with Al–CH₃, with zero-point terms added, r²SCAN+rVV10 was off by 0.27 eV on average (31% of their mean size), and too low in 2. On the same structures the error was 0.26 eV (30%) in HSE06-D3(BJ), 0.28 eV (33%) in rev-vdW-DF2, 0.48 eV (56%) in RPBE. Of 5 differences over 0.3 eV between those cases, r²SCAN+rVV10 had the right sign in 3, and was off by 0.45 eV (55%) on average. One reference was measured in supercritical CO₂, and one is our slope through two measured rates. No barrier of a metal precursor, or on a nitride, was checked. As a rough test of energies, one molecule's ligand exchanges in r²SCAN+rVV10 released this share of a whole cycle's measured heat, which includes the film's condensation: 72% for Al₂O₃.", "In 97 random steps of this kind, searched with one potential, a second search with twice the tries found a path more than 0.1 eV lower, or one with no barrier, in 16, where barriers averaged 0.9 eV. Three slower ones hadn't ended, and neither search can find a mechanism that wasn't among its routes.", "On our structures, mostly of non-metals, VASP's single points repeated 133 of r²SCAN+rVV10's barriers to 0.008 eV on average (1% of their mean size), and 159 reaction energies to 0.012 eV (1%). A finer k-mesh moved such values by under 0.01 eV on average (under 1%), and by 0.17 eV at most.", "Energies are electronic ones, extrapolated to no smearing, with no zero-point, thermal or entropy terms and no spin–orbit coupling. They hold for this slab and coverage, and the slab's size wasn't varied for this case."], "doubts": ["Some of these results are doubtful; see the notes after them."], "reacting_bonds": {"site_and_mechanism": "at the grafted Mo, with the molecule's hydrogen going straight to the NMe₂", "bonds_to_form": ["H151–N142", "Mo112–N150"], "bonds_to_break": ["N150–H151"], "bonds_free_to_break_or_stay": ["Mo112–N142"]}, "outcome": "One saddle was found on the path.", "values": [{"quantity": "barrier"}, {"quantity": "saddle's energy from the gas"}, {"quantity": "reverse barrier"}, {"quantity": "adsorption energy", "definition": "The energy of the adsorbed complex less that of the reactants apart. It's negative where the gas binds, before it reacts. Only places near the reacting sites were searched.", "eV": {"r²SCAN+rVV10": -0.67, "HSE06-D3(BJ)": -0.67, "rev-vdW-DF2": -0.65, "RPBE": -0.31, "ωB97M-V": -0.59}, "agreement": "The slab's 4 methods with dispersion agree on the sign, and span 0.08 eV, or 12% of r²SCAN+rVV10's value. RPBE, without dispersion, has the same sign as r²SCAN+rVV10.", "zero_point_term_to_add_eV": {"r²SCAN+rVV10": 0.1}}, {"quantity": "reaction energy", "definition": "The energy of the products apart less that of the reactants apart. It's negative where the step releases energy. The surface after was relaxed from this path's end, and may not be in its lowest form.", "eV": {"r²SCAN+rVV10": 0.36, "HSE06-D3(BJ)": 0.36, "rev-vdW-DF2": 0.38, "RPBE": 0.14, "ωB97M-V": 0.32}, "agreement": "The slab's 4 methods with dispersion agree on the sign, and span 0.06 eV, or 17% of r²SCAN+rVV10's value. RPBE, without dispersion, has the same sign as r²SCAN+rVV10.", "zero_point_term_to_add_eV": {"r²SCAN+rVV10": 0.04}}, {"quantity": "reaction energy to the lowest product found", "definition": "The same equation's energy, to the lowest product of a separate search over sites and conformers, which a learned potential proposed and DFT relaxed. No path to that product was calculated. This case's series take this value. Its route or site, before it relaxed: at the grafted Mo, with the molecule's proton passed on by an OH bonded to one Si.", "eV": {"r²SCAN+rVV10": 0.3, "HSE06-D3(BJ)": 0.27, "rev-vdW-DF2": 0.32, "RPBE": 0.02, "ωB97M-V": 0.25}, "agreement": "The slab's 4 methods with dispersion agree on the sign, and span 0.07 eV, or 23% of r²SCAN+rVV10's value."}, {"quantity": "reaction energy before anything leaves", "definition": "The energy of the path's end less that of the reactants apart.", "eV": {"r²SCAN+rVV10": -0.32, "HSE06-D3(BJ)": -0.2, "rev-vdW-DF2": -0.16, "RPBE": 0.69, "ωB97M-V": -0.35}, "agreement": "The slab's 4 methods with dispersion agree on the sign, and span 0.19 eV, or 59% of r²SCAN+rVV10's value. RPBE, without dispersion, has the opposite sign to r²SCAN+rVV10.", "zero_point_term_to_add_eV": {"r²SCAN+rVV10": 0.16}}, {"quantity": "desorption energy of what leaves", "definition": "The energy of the products apart less that of the path's end. It includes the surface's relaxation afterwards, and no barrier to it was searched for.", "eV": {"r²SCAN+rVV10": 0.68, "HSE06-D3(BJ)": 0.56, "rev-vdW-DF2": 0.54, "RPBE": -0.55, "ωB97M-V": 0.67}, "agreement": "The slab's 4 methods with dispersion agree on the sign, and span 0.14 eV, or 21% of r²SCAN+rVV10's value. RPBE, without dispersion, has the opposite sign to r²SCAN+rVV10.", "zero_point_term_to_add_eV": {"r²SCAN+rVV10": -0.12}}], "states": {"about": "All of these are r²SCAN+rVV10's, unless a key names another method. An atom's number is its place in the cell, and a bonded neighbour is any atom within about 1.3 times the sum of the covalent radii, which at a saddle can be a mere contact. Energies count from the surface before the step, with any arriving gas far away. An imaginary wavenumber is from DFT's curvature along a direction that the optimiser's model gave, so its size is a lower limit. Stiff vibrations are the harmonic ones above 1300 cm⁻¹, of the atoms around the reacting bonds alone. A slab's gap and edges are those of the whole thin slab at its k-points, surface states and underside included, so they aren't the material's own. Where a molecule has no bound empty level, its LUMO is a state of its box. The dipole is the whole cell's, and is positive where its positive end is on top.", "in_order": [{"state": "the surface before the step", "is": "a minimum", "lengths_Å": {"Mo112–N142": 1.94}, "bonded_neighbours_Å": {"Mo112": "N131 1.74, N117 1.78, N142 1.94, O98 1.92", "N142": "C141 1.45, C143 1.45, Mo112 1.94"}, "bader_charges_e": {"Mo112": 2.35, "N142": -1.17}, "gap_eV": {"r²SCAN+rVV10": 3.62, "HSE06-D3(BJ)": 4.5}, "band_edges_from_the_vacuum_eV": {"r²SCAN+rVV10": {"highest_filled": -5.55, "lowest_empty": -1.92}, "HSE06-D3(BJ)": {"highest_filled": -6.11, "lowest_empty": -1.61}}, "dipole_e_Å": 0.54}, {"state": "the arriving gas", "is": "a molecule of NH₃", "lengths_Å": {"N150–H151": 1.01}, "stiff_vibrations_per_cm": [1670, 1671, 3475, 3592, 3594], "bonded_neighbours_Å": {"N150": "H153 1.01, H151 1.01, H152 1.01", "H151": "N150 1.01"}, "bader_charges_e": {"N150": -1.05, "H151": 0.35}, "homo_lumo_gap_eV": {"r²SCAN+rVV10": 6.23, "HSE06-D3(BJ)": 6.76}}, {"state": "the adsorbed complex", "is": "a minimum off the path, the lowest that was found with the gas whole, which may lie at another site", "energy_eV": -0.67, "lengths_Å": {"N150–H151": 1.02, "N150–H111": 1.61, "H151–O105": 2.02}, "bonded_neighbours_Å": {"O105": "H109 0.99, Si82 1.61", "H111": "O107 1.03", "N150": "H153 1.01, H152 1.01, H151 1.02", "H151": "N150 1.02"}, "bader_charges_e": {"O105": -1.5, "H111": 0.64, "N150": -1.11, "H151": 0.45, "sum over the atoms from the gas": 0.08}, "gap_eV": {"r²SCAN+rVV10": 3.61, "HSE06-D3(BJ)": 4.49}, "dipole_e_Å": 0.76}, {"state": "the path's start", "is": "a minimum", "energy_eV": -0.14, "lengths_Å": {"H151–N142": 2.82, "Mo112–N150": 2.36, "N150–H151": 1.01, "Mo112–N142": 1.98}}, {"state": "the saddle", "is": "a saddle", "energy_eV": 0.42, "lengths_Å": {"H151–N142": 1.33, "Mo112–N150": 2.22, "N150–H151": 1.24, "Mo112–N142": 2.19}, "angles_deg": {"N150–H151–N142": 139, "Mo112–N142–H151": 77, "H151–N150–Mo112": 77, "N142–Mo112–N150": 66}, "imaginary_wavenumber_per_cm": 1136, "bonded_neighbours_Å": {"Mo112": "N131 1.73, N117 1.78, N142 2.19, N150 2.22, O98 1.96", "N142": "H151 1.33, C141 1.45, C143 1.46, Mo112 2.19", "N150": "H152 1.01, H153 1.01, H151 1.24, Mo112 2.22", "H151": "N150 1.24, N142 1.33"}, "bader_charges_e": {"Mo112": 2.35, "N142": -1.19, "N150": -1.21, "H151": 0.51}, "gap_eV": {"r²SCAN+rVV10": 3.01, "HSE06-D3(BJ)": 3.99}, "dipole_e_Å": 0.74}, {"state": "the path's end", "is": "a minimum", "energy_eV": -0.32, "lengths_Å": {"H151–N142": 1.02, "Mo112–N150": 1.99, "N150–H151": 2.7, "Mo112–N142": 2.46}, "bonded_neighbours_Å": {"Mo112": "N131 1.73, N117 1.79, N150 1.99, N142 2.46, O98 1.96", "N142": "H151 1.02, C141 1.47, C143 1.47, Mo112 2.46", "N150": "H153 1.01, H152 1.01, Mo112 1.99", "H151": "N142 1.02"}, "bader_charges_e": {"Mo112": 2.4, "N142": -1.05, "N150": -1.2, "H151": 0.35}, "gap_eV": {"r²SCAN+rVV10": 3.38, "HSE06-D3(BJ)": 4.32}, "dipole_e_Å": 0.73}, {"state": "the surface after the step", "is": "a minimum", "lengths_Å": {"Mo112–N150": 1.94}, "stiff_vibrations_per_cm": [1532, 3537, 3645], "bonded_neighbours_Å": {"Mo112": "N131 1.72, N117 1.78, N150 1.94, O98 1.90", "N150": "H152 1.01, H153 1.01, Mo112 1.94"}, "bader_charges_e": {"Mo112": 2.38, "N150": -1.22}, "gap_eV": {"r²SCAN+rVV10": 3.94, "HSE06-D3(BJ)": 4.84}, "band_edges_from_the_vacuum_eV": {"r²SCAN+rVV10": {"highest_filled": -5.96, "lowest_empty": -2.02}, "HSE06-D3(BJ)": {"highest_filled": -6.55, "lowest_empty": -1.7}}, "dipole_e_Å": 0.64}, {"state": "the leaving gas", "is": "a molecule of C₂H₇N", "lengths_Å": {"H151–N142": 1.01}, "bonded_neighbours_Å": {"N142": "H151 1.01, C141 1.45, C143 1.45", "H151": "N142 1.01"}, "bader_charges_e": {"N142": -1.03, "H151": 0.34}, "homo_lumo_gap_eV": {"r²SCAN+rVV10": 5.15, "HSE06-D3(BJ)": 5.61}}]}, "structures": {"about": "Positions in Å of the reacting groups and the atoms that hold them, with the vacuum along +z. The slab is periodic in its plane, so two bonded atoms may be printed a cell apart. The minima and saddles are r²SCAN+rVV10's.", "the path's start": "O98 1.51 11.29 13.86; Mo112 1.35 11.58 15.79; N117 2.08 13.21 15.97; N131 2.37 10.29 16.37; C141 -1.62 12.32 16.20; N142 -0.62 11.38 15.77; C143 -1.13 10.03 15.65; H144 -2.03 12.06 17.19; H145 -1.21 13.33 16.26; H146 -2.47 12.35 15.51; H147 -1.41 9.61 16.63; H148 -0.39 9.37 15.20; H149 -2.02 10.00 15.02; N150 0.82 11.87 18.07; H151 0.32 11.06 18.41; H152 1.67 11.97 18.62; H153 0.25 12.69 18.21", "the saddle": "O98 1.32 11.25 13.92; Mo112 1.62 11.49 15.84; N117 2.29 13.13 15.96; N131 2.72 10.26 16.36; C141 -1.42 11.96 15.57; N142 -0.50 10.95 16.06; C143 -0.83 9.60 15.61; H144 -2.46 11.68 15.78; H145 -1.21 12.91 16.06; H146 -1.33 12.10 14.49; H147 -1.88 9.37 15.86; H148 -0.19 8.87 16.10; H149 -0.72 9.48 14.53; N150 0.85 11.67 17.92; H151 -0.12 11.19 17.32; H152 1.31 11.12 18.63; H153 0.76 12.62 18.25", "the path's end": "O98 1.24 11.26 13.90; Mo112 1.60 11.58 15.80; N117 2.63 13.05 15.78; N131 2.49 10.29 16.54; C141 -1.68 10.77 15.73; N142 -0.38 10.13 15.96; C143 -0.26 8.90 15.15; H144 -2.50 10.04 15.74; H145 -1.86 11.54 16.48; H146 -1.67 11.26 14.76; H147 -0.97 8.13 15.50; H148 0.75 8.52 15.20; H149 -0.51 9.13 14.12; N150 0.41 12.45 17.13; H151 -0.31 9.85 16.93; H152 -0.19 11.93 17.76; H153 0.67 13.32 17.56"}, "notes_on_the_results": {"doubts": ["The path's start lies 0.53 eV above the adsorbed complex. No path up to it was converged, so a higher saddle may lie there. Or a much easier way may start from that complex.", "Another proposed path, which might be lower, came to nothing in DFT. Its hardest step came after the ligand was freed."]}, "run_times": ["search for the lowest product with the learned potential PET-MAD and D3(BJ), 2 runs (153 to 159 atoms): 543 to 1,005 s each on 16 vCPUs (AMD EPYC, Intel Xeon).", "first guesses at the step's saddles with the learned potential PET-MAD and D3(BJ), 2 runs (153 to 159 atoms): 811 to 1,197 s each on 16 vCPUs (AMD EPYC).", "relaxations with a learned potential, and not DFT, 3 runs (143 to 153 atoms): 20 to 63 s each on one shared H100.", "checks of the proposed structures with the learned potential PET-MAD and D3(BJ), 3 runs (153 to 159 atoms): 81 to 573 s each on 8 vCPUs (AMD EPYC, Intel Xeon).", "r²SCAN+rVV10 relaxation in our DFT code, with the learned potential PET-MAD choosing the steps, 15 runs (112 to 153 atoms): 32 to 333 s each on 16 vCPUs (AMD EPYC, AMD EPYC 9755, Intel Xeon, Intel Xeon Platinum 8488C).", "r²SCAN+rVV10 single point in our DFT code, with a search for lower electronic states, 18 runs (112 to 153 atoms): 43 to 386 s each on 16 vCPUs (AMD EPYC, AMD EPYC 9755, Intel Xeon).", "r²SCAN+rVV10 relaxation of a molecule in our DFT code, with the learned potential PET-MAD choosing the steps (47 atoms): 85 s on 16 vCPUs (Intel Xeon).", "r²SCAN+rVV10 single point of a molecule in our DFT code, with a search for lower electronic states (47 atoms): 122 s on 16 vCPUs (Intel Xeon).", "search for the step's paths with the learned potential PET-MAD and D3(BJ) (153 atoms): 7,176 s on 16 vCPUs (AMD EPYC).", "searches for saddles and their ends with a learned potential, and not DFT, 3 runs (153 atoms): 27 to 500 s each on one shared H100.", "turning groups about their bonds, with no energies: 3 s on 4 vCPUs (AMD EPYC).", "r²SCAN+rVV10 relaxation of a molecule in our DFT code, with the learned potential PET-MAD choosing the steps, 3 runs (4 to 10 atoms): 14 to 37 s each on 8 vCPUs (AMD EPYC, AMD EPYC 9755).", "r²SCAN+rVV10 single point of a molecule in our DFT code, with a search for lower electronic states, 3 runs (4 to 10 atoms): 18 to 56 s each on 8 vCPUs (AMD EPYC, AMD EPYC 9755).", "r²SCAN+rVV10 search for saddles and their ends in our DFT code, with the learned potential PET-MAD choosing the steps (153 atoms): 2,569 s on 16 vCPUs (Intel Xeon).", "rev-vdW-DF2 single point in our DFT code, with a search for lower electronic states, 2 runs (143 to 149 atoms): 55 to 192 s each on 16 vCPUs (AMD EPYC, Intel Xeon).", "RPBE single point in our DFT code, with a search for lower electronic states, 2 runs (143 to 149 atoms): 36 to 70 s each on 16 vCPUs (AMD EPYC, Intel Xeon).", "HSE06-D3(BJ) single point in our DFT code, with a search for lower electronic states, 2 runs (143 to 149 atoms): 191 to 983 s each on 16 vCPUs (AMD EPYC, Intel Xeon).", "ωB97M-V single point in our DFT code, with a search for lower electronic states, 2 runs (143 to 149 atoms): 609 to 685 s each on 16 vCPUs (AMD EPYC).", "rev-vdW-DF2 single point of a molecule in our DFT code, with a search for lower electronic states, 2 runs (4 to 10 atoms): 10 to 33 s each on 8 vCPUs (AMD EPYC, AMD EPYC 9755).", "RPBE single point of a molecule in our DFT code, with a search for lower electronic states, 2 runs (4 to 10 atoms): 6 to 19 s each on 8 vCPUs (AMD EPYC, AMD EPYC 9755).", "HSE06-D3(BJ) single point of a molecule in our DFT code, with a search for lower electronic states, 2 runs (4 to 10 atoms): 11 to 34 s each on 8 vCPUs (AMD EPYC, AMD EPYC 9755).", "ωB97M-V single point of a molecule in our DFT code, with a search for lower electronic states, 2 runs (4 to 10 atoms): 31 to 136 s each on 8 vCPUs (AMD EPYC, AMD EPYC 9755).", "rev-vdW-DF2 single points on 4 structures in our DFT code, with a search for lower electronic states (153 atoms): 490 s on 16 vCPUs (Intel Xeon).", "RPBE single points on 4 structures in our DFT code, with a search for lower electronic states (153 atoms): 202 s on 16 vCPUs (Intel Xeon 6975P-C).", "HSE06-D3(BJ) single points on 4 structures in our DFT code, with a search for lower electronic states (153 atoms): 957 s on 16 vCPUs (AMD EPYC).", "ωB97M-V single points on 4 structures in our DFT code, with a search for lower electronic states (153 atoms): 6,119 s on 16 vCPUs (AMD EPYC 9755).", "r²SCAN+rVV10 force constants by finite differences in our DFT code, 5 runs (143 to 153 atoms): 848 to 2,067 s each on 16 vCPUs (AMD EPYC, Intel Xeon).", "r²SCAN+rVV10 force constants by finite differences in our DFT code, 2 runs (4 to 10 atoms): 44 to 260 s each on 8 vCPUs (AMD EPYC, AMD EPYC 9755)."]}